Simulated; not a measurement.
{"series": "Metals at charge 0 in organosilicate glass (SiCOH) with CH₂ as a quarter of its bridges", "what_changes": "the metal", "about": "These values are gathered from the members' own records, and the series may have further members that aren't given here. A pair of members is compared in the methods that have both. The methods disagree on it if two put it in opposite orders, each by more than any stated margin, and it's otherwise too close to tell if one is within that margin. Signs are counted likewise. A percentage is null where the mean size is within the margin. Agreement between methods doesn't show that they're right.", "quantities": [{"quantity": "the barrier to moving 10 Å from the lowest site, in eV", "methods_and_checks": ["Plane-wave PAW DFT, at Γ, as means over one to four periodic amorphous cells. The cells were quenched by a learned potential, or built by bond switching with an assumed chemistry and annealed by one, and then relaxed by DFT. r²SCAN found the structures. The other methods are single points at its lowest sites and its one or two highest tops, and may themselves prefer others. DD-PBE0 is PBE0 with 1/ε∞ of exact exchange. The guest is one added atom, and a charge is the whole cell's. The barriers missed their check, as singly charged ions' barriers in SiO₂ and As₂Se₃ were about a quarter too low, and most other films and charges are unchecked. Cells scatter by about 20%, and barriers over 2.8 eV are usually too high, as lower chains are missed."], "members": [{"member": "Be", "note": "Some have doubts on their state or path.", "r²SCAN": 2.94, "r²SCAN+rVV10": 2.91, "PBEsol": 2.74, "HSE06": 3.02, "DD-PBE0": 3.15}, {"member": "Na", "note": "r²SCAN's cells give 0.47, 0.76 and 0.65. Some have doubts on their state or path.", "r²SCAN": 0.62, "PBEsol": 0.57, "HSE06": 0.61, "DD-PBE0": 0.59}, {"member": "Mg", "note": "Some have doubts on their state or path.", "r²SCAN": 2.35, "r²SCAN+rVV10": 2.35, "PBEsol": 2.23, "HSE06": 2.34}, {"member": "Al", "PBEsol": 1.87, "HSE06": 2.12, "DD-PBE0": 2.32}, {"member": "Ti", "note": "Some have doubts on their state or path.", "PBEsol": 2.4, "DD-PBE0": 2.75}, {"member": "Mn", "note": "Some have doubts on their state or path.", "PBEsol": 2.05, "HSE06": 2.48, "DD-PBE0": 2.7}, {"member": "Fe", "note": "Some have doubts on their state or path.", "r²SCAN": 2.21, "PBEsol": 2.01, "HSE06": 2.44}, {"member": "Co", "note": "Some have doubts on their state or path.", "r²SCAN+rVV10": 1.94, "PBEsol": 1.59, "HSE06": 2.17}, {"member": "Ni", "r²SCAN": 1.32, "r²SCAN+rVV10": 1.33, "PBEsol": 1.11, "HSE06": 1.31, "DD-PBE0": 1.55}, {"member": "Cu", "note": "Some have doubts on their state or path.", "r²SCAN": 0.96, "r²SCAN+rVV10": 0.95, "PBEsol": 0.81, "HSE06": 0.88, "DD-PBE0": 0.95}, {"member": "Zn", "r²SCAN+rVV10": 2.75, "HSE06": 2.92, "DD-PBE0": 3.14}, {"member": "Ge", "r²SCAN": 2.59, "r²SCAN+rVV10": 2.58, "PBEsol": 2.33, "HSE06": 2.61, "DD-PBE0": 2.77}, {"member": "Zr", "note": "Some have doubts on their state or path.", "r²SCAN": 2.84, "r²SCAN+rVV10": 2.86, "HSE06": 2.82, "DD-PBE0": 2.99}, {"member": "Mo", "note": "Some have doubts on their state or path.", "r²SCAN": 2.48, "r²SCAN+rVV10": 2.48, "HSE06": 2.46}, {"member": "Ru", "note": "Some have doubts on their state or path.", "r²SCAN": 1.71, "HSE06": 1.62, "DD-PBE0": 1.58}, {"member": "Rh", "note": "r²SCAN's cells give 1.14, 1.40 and 1.18.", "PBEsol": 1.26, "HSE06": 1.11, "DD-PBE0": 1.05}, {"member": "Pd", "note": "r²SCAN's cells give 0.77, 0.84 and 0.65.", "r²SCAN": 0.75, "r²SCAN+rVV10": 0.78, "PBEsol": 0.89, "HSE06": 0.56, "DD-PBE0": 0.39}, {"member": "Ag", "note": "r²SCAN's cells give 0.33, 0.34 and 0.37.", "r²SCAN": 0.35, "PBEsol": 0.22, "HSE06": 0.43, "DD-PBE0": 0.45}, {"member": "Cd", "note": "Some have doubts on their state or path.", "r²SCAN": 1.03, "PBEsol": 0.91, "HSE06": 1.2, "DD-PBE0": 1.16}, {"member": "Sn", "r²SCAN": 2.36, "r²SCAN+rVV10": 2.32, "PBEsol": 2.12, "HSE06": 2.4, "DD-PBE0": 2.48}, {"member": "Sb", "note": "Some have doubts on their state or path.", "r²SCAN+rVV10": 1.97, "PBEsol": 1.78, "HSE06": 2.05, "DD-PBE0": 2.17}, {"member": "Hf", "note": "Some have doubts on their state or path.", "r²SCAN": 4.26, "PBEsol": 4.17, "HSE06": 4.36, "DD-PBE0": 4.59}, {"member": "Ta", "note": "Some have doubts on their state or path.", "r²SCAN": 3.45, "HSE06": 3.51, "DD-PBE0": 3.68}, {"member": "W", "note": "Some have doubts on their state or path.", "r²SCAN": 3.79, "HSE06": 3.68, "DD-PBE0": 3.81}, {"member": "Re", "note": "Some have doubts on their state or path.", "r²SCAN": 3.59, "r²SCAN+rVV10": 3.56, "PBEsol": 3.65, "HSE06": 3.45, "DD-PBE0": 3.28}, {"member": "Os", "note": "Some have doubts on their state or path.", "r²SCAN+rVV10": 4.43, "PBEsol": 4.16, "HSE06": 4.31, "DD-PBE0": 4.38}, {"member": "Ir", "note": "Some have doubts on their state or path.", "r²SCAN": 3.31, "r²SCAN+rVV10": 3.3, "PBEsol": 3.32, "HSE06": 3.23, "DD-PBE0": 3.1}, {"member": "Pt", "note": "Some have doubts on their state or path.", "r²SCAN": 2.19, "r²SCAN+rVV10": 2.22, "HSE06": 1.99}, {"member": "Au", "r²SCAN": 0.64, "PBEsol": 0.5, "HSE06": 0.67, "DD-PBE0": 0.68}, {"member": "Pb", "note": "Some have doubts on their state or path.", "r²SCAN+rVV10": 1.93, "PBEsol": 1.77, "HSE06": 1.99, "DD-PBE0": 2.09}, {"member": "Bi", "note": "Some have doubts on their state or path.", "r²SCAN+rVV10": 1.68, "PBEsol": 1.47, "HSE06": 1.8, "DD-PBE0": 1.81}]}]}